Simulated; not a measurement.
{"film": "amorphous In–Ga–Zn oxide (In:Ga:Zn = 5:1:6)", "defect": "one added H", "series": "Added H atoms in amorphous In–Ga–Zn oxide (In:Ga:Zn = 5:1:6), from site to site", "method": "Plane-wave PAW DFT in our DFT code, at the one k-point (¼, ¼, ¼) and at the film's own fixed lattice. r²SCAN found the structures, with the middle of a smooth cutoff at 330 eV in the searches and then at 540 eV. HSE06, DD-PBE0 and HISS are single points at those structures, at 510 eV. DD-PBE0 has 1/ε∞ = 0.256 of exact exchange, by the film's calculated ε∞, and HISS is a double range-separated hybrid. An even number of electrons was relaxed without spin, and then tested for a lower magnetic state in r²SCAN, but in the hybrids only at saddles with a narrow gap. \"HSE06, relaxed\" is no single point, but has each structure converged again in HSE06. At each charge DFT relaxed starting structures about the site, and for a full shell that stayed there a learned potential proposed more. The lowest form at the site was taken, which needn't be the lowest in the cell. Where hops were searched, it then settled, step by step, into any lower minimum that it reaches with its electrons kept, either over less than 0.2 eV or, if that minimum is no hop away, by a way no higher than its lowest hop. Values are for the settled form unless they say otherwise. H was searched throughout one sphere, of radius 3.5 Å about an O, so its forms lie at different places. At +1 it's a hydroxyl. At −1 it was searched as H⁻ on metal, and separately as a hydroxyl beside two electrons that metals trap within 4.2 Å of the H, and a level takes the lower of those in each method unless it says otherwise. That second search mostly began by drawing two metals together as the O between them made way. It had no learned potential, hops or settling, so how fast its form arises is unknown, and charge 0 wasn't started from it. A formation energy has the Fermi level at the conduction edge, counts O from ½O₂ and H from ½H₂ at rest, and has Kumagai and Oba's correction for a charge's images. A level (q/q′) is the Fermi level at which those charges tie. Levels are counted from the same method's conduction edge in the perfect cell, with its atoms at rest, so a negative one is in the gap and a positive one in the band. That edge is at Γ, from a 2×2×2 mesh. Electrons that spread over more than a quarter of the atoms are the band's, and give no value. Atoms' shares and charges, lengths and harmonic wavenumbers are r²SCAN's. A free energy adds the ideal gas and three modes for each atom that comes or goes, and no other change in the film's vibrations or edges. To see whether the glass itself had relaxed, each full shell's form was undone, with any missing O put back in the best of up to 25 holes. A form one hop away wasn't, and may include such a gain. It's the end of one of the lowest few hops, and others may end lower. In, Ga and Zn count as bonded to O within 2.65, 2.35 and 2.5 Å, and to H within 2.45, 2.2 and 2.25. A bond to O is broken or made if it passes that by 0.15 Å on both sides. Coordinates are in Å from the O, the vacant site, the H or the middle of two H.", "film's_making": "The film is modelled by 7 cubic, periodic and stoichiometric cells of 162 atoms, with no surface and no hydrogen of their own. A learned potential cooled each from a melt, at 10 K/ps from 1,900 to 700 K, at no pressure. 1 more of this film's cells was dropped for beginning to crystallise. r²SCAN relaxed the cells to zero pressure, though a cube keeps a shear stress of about 1 GPa, and aged them: it put a vacancy (neutral, and +2) or a proton at each O, or a hydride beside each metal atom, relaxed, undid that and relaxed again, and kept any form that was over 0.04 eV lower with no O–O or metal–metal bond. A wider search can still find lower ones. A sputtered or ALD film isn't made so, and its structure may differ.", "known_errors": "At 34 sites r²SCAN's search was repeated with twice the effort and another seed. Of their 60 forms, 49 kept their energy within 0.05 eV. Seven came out lower, by up to 0.4 eV (about 30% of r²SCAN's gap), and four higher, by up to 0.75. Forms in five compositions were relaxed again in cells eight times as large, in r²SCAN at the lower cutoff and with no new search. Some bare vacancies then gave their electrons to the band, and fell by 0.4 to 1.5 eV (30% of r²SCAN's gap or more), so the small cell can hold forms that a film wouldn't. They were all three neutral ones whose filled level lay within 0.3 eV of the conduction edge, three of 13 from there to 0.7, and seven of nine at +1 within 0.6, but none of 13 deeper forms. With electrons kept at the defect, 39 levels moved by 0.05 eV (root mean square; 4% of that gap), and 81 formation energies by 0.06, but 20 others, in which more than five atoms move over 0.5 Å, by 0.18 (15%). At the same structures, 16 r²SCAN levels differed in VASP by 0.04 eV, and 40 formation energies by 0.07 (root mean squares; 3 and 5% of the gap). From each method's conduction edge, 29 levels lay on average 0.57 eV higher in r²SCAN than in the RPA with G₀W₀'s edge, and 0.40 higher in HSE06 (19 and 14% of G₀W₀'s gap). DD-PBE0's and HISS's differed from the RPA's by 2 and 5% of it (root mean squares), though their gaps are 17% wider. Those tests were made before the hydroxyl was searched at −1. With about twice the starts its energy stayed within 0.05 eV at 17 of 24 sites, fell at six, by up to 0.3 eV (about 25% of r²SCAN's gap), and rose at one, by 0.4. A site then also starts from the whole cell's other minima, which lowered about one in eight, by a median of 0.3 eV and up to 1.2. Others may be missed by as much. In cells eight times as large, 20 forms with two electrons trapped beside one H were relaxed again too. Five of the nine whose filled level lay over r²SCAN's conduction edge or within 0.3 eV of it gave them to the band, but none of 11 deeper ones. With their electrons kept, their levels moved by 0.05 eV (root mean square; 3% of r²SCAN's gap). With the hydroxyl, 13 r²SCAN levels differed in VASP by 0.02 eV (2% of the gap), and 11 lay on average 0.57 eV over the RPA's, HSE06's 0.36 over, DD-PBE0's 0.04 under and HISS's 0.06 over (19, 12, 1 and 2% of G₀W₀'s gap). The correction for images puts its whole charge at the H, which by a model of two point charges lowers its level by about 0.02 eV.", "lab_check": "We found no measured thermodynamic level or formation energy of this defect in an amorphous film, so those and their trends with composition are unchecked. r²SCAN and HSE06 make H a shallow donor in crystalline ZnO, In₂O₃ and β-Ga₂O₃, as H or muonium is observed to be, while DD-PBE0 and HISS put its (+1/−1) level 0.3 eV under β-Ga₂O₃'s conduction edge. In dense amorphous InGaZnO₄ each method makes the lowest H⁺ stabler than the lowest H⁻ up to the conduction edge, in all eight cells, and in HSE06 no neutral atom was stable at any of 58 sites, as measured carriers and muons imply. A hydroxyl beside two trapped electrons, which was searched after that check, is stabler than the cell's lowest H⁺ at the edge in one of them in DD-PBE0 and HISS, and in none in r²SCAN or HSE06. With no bar set, H⁻'s filled level there (at the 50 or so sites where it stood out from the valence band) was on average 27% shallower in HSE06 than a measured state that grows with H but may be OH's, and 3 to 6% deeper in HISS and DD-PBE0. Five of hydrogen's harmonic wavenumbers in crystalline ZnO and In₂O₃ were 5.3% from measured ones in r²SCAN (root mean square, with the stretches' anharmonicity taken out), which just misses our bar of 5%. HSE06's gap of amorphous InGaZnO₄ is 21% under measured ones, and DD-PBE0's and HISS's are 8 to 9% over.", "cell": {"atoms": "In30 Ga6 Zn36 O90", "side_Å": 12.78, "film's_density_g/cm³": 6.14}, "site": "cell 5, site 123, an O that was chosen at random, apart from its cell's others", "cell's_gap_eV": {"r²SCAN": 1.11, "HSE06": 2.16, "DD-PBE0": 2.91, "HISS": 3.03, "HSE06, relaxed": 2.22}, "calculated_static_permittivity_in_the_correction": 13.6, "charges": [{"charge": "+1", "starting_structures": "58, of which 11 went to another place or bonding", "hydrogen_is": "a hydroxyl", "hydrogen": [{"nearest_O_Å": 0.969, "next_O_Å": 2.35, "between_those_O_Å": 2.85, "nearest_O's_metals": "In at 2.19 Å (5 O), In at 2.19 Å (6 O), In at 2.25 Å (5 O)", "Bader_charge_e": 0.59}], "from_the_chosen_site_Å": 2.44, "film's_change": {"furthest_move": "O by 0.63 Å", "move_over_0.5_Å": "1 O", "bonds_broken": "1 Zn–O", "bonds_made": "1 Ga–O"}, "atoms_within_3.5_Å_xyz": "H 0.00 0.00 0.00; O 0.50 0.37 0.75; O 1.13 0.36 -2.03; O -2.30 0.48 0.34; In 2.15 1.28 -0.48; In -1.13 1.09 2.02; In 1.91 -1.13 1.49; Ga -2.38 -0.67 -1.11; O 1.63 -2.18 -0.55; O -0.73 2.59 -1.06; O -1.67 -2.34 -0.64; Zn -0.52 1.41 -2.56; Zn 0.01 -3.18 0.21; O 0.34 -2.53 2.06; O -1.97 0.14 -2.68; In 1.49 -1.62 -2.62", "H's_wavenumbers_cm⁻¹": [3704, 838, 696], "formation_energy_eV": {"r²SCAN": -1.11, "HSE06": -0.92, "DD-PBE0": -0.6, "HISS": -0.6, "HSE06, relaxed": -0.88}, "of_which_the_images'_correction_in_r²SCAN_eV": 0.07, "to_add_for_a_free_energy_eV": {"for its H, against 0.05 bar of H₂": {"100 °C": 0.44, "250 °C": 0.56}}}, {"charge": "0", "searched_without": "any start from the hydroxyl beside trapped electrons, which with one electron may be a form too, and the lowest", "starting_structures": "2, of which 1 trapped their charge elsewhere in the film and 1 gave electrons to the conduction band", "no_form": "r²SCAN found none here, and the hybrids weren't tried."}, {"charge": "−1", "searched_as": "H⁻ on metal", "starting_structures": "45, of which 9 went to another place or bonding and 7 gave electrons to the conduction band", "hydrogen_is": "H on metal", "hydrogen": [{"nearest_O_Å": 2.708, "its_metals": "Zn at 1.64 Å (3 O), In at 2.02 Å (4 O)", "Bader_charge_e": -0.43}], "from_the_chosen_site_Å": 3.01, "film's_change": {"furthest_move": "O by 1.78 Å", "move_over_0.5_Å": "4 O", "bonds_broken": "1 In–O", "bonds_made": "2 In–O"}, "atoms_within_3.5_Å_xyz": "H 0.00 0.00 0.00; Zn 0.52 1.51 0.37; In 1.58 -0.93 -0.84; O 1.26 -2.24 0.85; O 0.26 -1.07 -2.54; O 1.40 1.98 -1.35; O 2.82 0.23 0.33; O -1.77 -2.17 -0.54; O -1.01 2.89 0.35; O -1.34 -1.66 2.37; In 0.20 1.27 -3.00; O 1.14 2.23 2.10; In -2.02 -1.20 -2.29; Zn 0.78 -1.65 2.85; In -0.45 -3.42 0.46", "H's_wavenumbers_cm⁻¹": [1490, 943, 602], "highest_filled_Kohn–Sham_level_with_over_8%_on_H,_where_near_or_over_the_valence_edge_eV": {"r²SCAN": -0.96, "HSE06": -1.94, "DD-PBE0": -2.68, "HISS": -2.7, "HSE06, relaxed": -1.95}, "formation_energy_eV": {"r²SCAN": 1.44, "HSE06": 1.42, "DD-PBE0": 1.09, "HISS": 1.18, "HSE06, relaxed": 1.4}, "of_which_the_images'_correction_in_r²SCAN_eV": 0.08, "a_lower_form_one_hop_away": {"hop": "H moves among the metals", "barrier_in_r²SCAN_eV": 0.87, "formation_energy_eV": {"r²SCAN": 0.9, "HSE06": 0.67, "DD-PBE0": 0.33, "HISS": 0.17, "HSE06, relaxed": 0.64}}, "to_add_for_a_free_energy_eV": {"for its H, against 0.05 bar of H₂": {"100 °C": 0.3}}}, {"charge": "−1", "searched_as": "a hydroxyl beside two trapped electrons", "starting_structures": "96, of which 61 gave electrons to the conduction band, 8 went to another place or bonding and 6 trapped their charge elsewhere in the film. The structure given was relaxed from a minimum of another search in this cell", "hydrogen_is": "a hydroxyl", "hydrogen": [{"nearest_O_Å": 0.967, "next_O_Å": 2.47, "between_those_O_Å": 2.8, "nearest_O's_metals": "Ga at 1.99 Å (4 O), Zn at 2.19 Å (5 O), In at 2.37 Å (5 O)", "Bader_charge_e": 0.55}], "trapped_electrons": {"of_the_highest_filled_level": "In with 4 O has 23% (and gains 0.74 e), Zn with 4 O has 9% (and gains 0.19 e)", "closest_of_those_metals": "In–Zn at 2.71 Å, against 3.31 in the perfect film"}, "from_the_chosen_site_Å": 2.97, "film's_change": {"furthest_move": "In by 0.81 Å", "move_over_0.5_Å": "3 In, 4 O and 2 Zn", "bonds_broken": "4 In–O and 1 Zn–O", "bonds_made": "4 In–O, 1 Ga–O and 3 Zn–O"}, "atoms_within_3.5_Å_xyz": "H 0.00 0.00 0.00; O -0.01 -0.65 0.72; Ga 1.94 -0.78 1.05; O 2.41 0.01 -0.52; Zn -1.72 0.34 -1.90; Zn -2.05 -1.46 0.84; O -0.36 -0.80 -2.51; In -0.34 0.73 2.62; Zn 1.62 -0.87 -2.04; O -2.90 -0.25 -0.58; O -0.16 2.49 1.61; O 1.77 0.18 2.57; O -2.32 0.14 2.14; O 1.27 -2.74 -1.57; In -0.84 -2.84 -1.80", "H's_wavenumbers_cm⁻¹": [3722, 883, 520], "trapped_electrons'_Kohn–Sham_level_eV": {"r²SCAN": 0.24, "HSE06": -0.17, "DD-PBE0": -0.82, "HISS": -0.5, "HSE06, relaxed": -0.42}, "formation_energy_eV": {"r²SCAN": 0.67, "HSE06": 0.6, "DD-PBE0": 0.29, "HISS": 0.52, "HSE06, relaxed": 0.54}, "of_which_the_images'_correction_in_r²SCAN_eV": 0.09, "relaxed_at_+1,_in_r²SCAN_at_the_lower_cutoff": {"over_the_form_given_at_+1_eV": 0.34, "film's_furthest_atom_from_its_first_place_Å": 0.81}}], "level_(+1/−1)_from_the_conduction_edge_eV": {"r²SCAN": 0.89, "HSE06": 0.76, "DD-PBE0": 0.45, "HISS": 0.56, "HSE06, relaxed": 0.71}, "that_level_with_each_form_at_−1_eV": {"searched as H⁻ on metal": {"r²SCAN": 1.27, "HSE06": 1.17, "DD-PBE0": 0.85, "HISS": 0.89, "HSE06, relaxed": 1.14}, "searched as a hydroxyl beside two trapped electrons": {"r²SCAN": 0.89, "HSE06": 0.76, "DD-PBE0": 0.45, "HISS": 0.56, "HSE06, relaxed": 0.71}}, "that_level_with_the_lower_forms_one_hop_away_eV": {"r²SCAN": 0.89, "HSE06": 0.76, "DD-PBE0": 0.45, "HISS": 0.39, "HSE06, relaxed": 0.71}, "stable_charge_at_the_conduction_edge,_before_any_hop": {"r²SCAN": "+1", "HSE06": "+1", "DD-PBE0": "+1", "HISS": "+1", "HSE06, relaxed": "+1"}, "those_methods_agree_on_it": true, "notes": ["In the second form at −1, in r²SCAN and HSE06, the highest filled level lies over the conduction edge or within 0.3 eV of it, so in a larger cell the band may take its electrons."], "note_on_the_runs": "A run of rough relaxations has up to four, with the time of all and the steps of the longest.", "run_times": ["rough r²SCAN relaxations of a search, in our DFT code, 32 runs (162 to 163 atoms): 37 to 534 s each on 8 vCPUs (AMD EPYC, Intel Xeon).", "relaxations with a learned potential, and not DFT, 2 runs (163 atoms): 6 to 7 s each on one shared H100.", "r²SCAN relaxation and single point, in our DFT code, 5 runs (162 to 163 atoms): 159 to 198 s each on 8 vCPUs (AMD EPYC).", "single points in HSE06, DD-PBE0, HISS, with the search for lower states, in our DFT code, 3 runs (162 to 163 atoms): 37 to 48 s each on one H200.", "HSE06 relaxation and single point, in our DFT code, 3 runs (162 to 163 atoms): 20 to 26 s each on one H200.", "r²SCAN force constants by finite differences, in our DFT code, 3 runs (163 atoms): 140 to 293 s each on 8 vCPUs (AMD EPYC).", "the molecule H₂ in each method, in our DFT code (2 atoms): 73 s on one H200.", "rough r²SCAN relaxations of a search, in our DFT code, 27 runs (162 to 163 atoms): 87 to 3,240 s each on 4 vCPUs (AMD EPYC, Intel Xeon).", "single points in HSE06, DD-PBE0, HISS, with the search for lower states, in our DFT code (163 atoms): 39 s on one H100.", "HSE06 relaxation and single point, in our DFT code (163 atoms): 23 s on one H100.", "r²SCAN relaxation and single point, in our DFT code (162 atoms): 17 s on one H200.", "single points in r²SCAN, HSE06, DD-PBE0, HISS, with the search for lower states, in our DFT code (162 atoms): 128 s on one H200.", "single points in HSE06, with the search for lower states, in our DFT code (162 atoms): 34 s on one H200."]}